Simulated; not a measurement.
{"formula": "CuIn2Se3I", "space_group": "Cm", "property": "electric field gradients and quadrupole couplings", "method": {"name": "r²SCAN+rVV10", "program": "dft", "known_error": "In our tests on 74 crystals, 83 quadrupole couplings of various elements lay typically 10% from the measured ones, and within 25% four times in five, though small ones can be far off."}, "notes": ["The gradients are for atoms at rest. Vzz is the tensor's principal value of largest size. A coupling is the size of eQVzz/h, for the isotope's tabulated quadrupole moment Q (Stone, IAEA, INDC(NDS)-0833, 2021). A site's number counts its element's sites in the structure's order.", "Spin–orbit coupling is left out, which can move the gradients at and beside In and I. In our tests it moved some heavy elements' by next to nothing, and Bi's in Bi₂Se₃ by over half.", "The remaining notes are on the crystal's structure and ground state.", "r²SCAN binds monovalent Cu in halides too weakly against divalent Cu and the metal, by 0.3 to 0.5 eV for each Cu atom in our tests against measurement. So it makes the real CuCl, CuBr and CuI unstable, and halides with less Cu too stable.", "r²SCAN+rVV10 puts Cu's and Ag's filled d levels too high, so such a compound's gap is typically 0.6 to 1.1 eV too narrow, and can close."], "caution": "Some of these results are doubtful; see the notes after them.", "structure": {"cell": {"a": 13.75, "b": 4.105, "c": 7.126, "beta": 99.92}, "sites": [["Cu", "2a", 0, 0, 0], ["In", "2a", 0.2667, 0, 0.7351], ["In", "2a", 0.5094, 0, 0.4873], ["Se", "2a", 0.4571, 0, 0.8264], ["Se", "2a", 0.7045, 0, 0.5188], ["Se", "2a", 0.9369, 0, 0.291], ["I", "2a", 0.1954, 0, 0.0704]], "relaxed_in": "r²SCAN+rVV10", "starting_structure": "a calculated one from the Materials Project"}, "values": {"sites": {"Cu": {"Vzz_1e21_V_per_m2": 2.3, "asymmetry": 0.43, "Vzz_axis": "towards a neighbouring I", "isotope": "63Cu", "quadrupole_coupling_size_MHz": 12.2, "highest_NQR_line_MHz": 6.31}, "In1": {"Vzz_1e21_V_per_m2": -3.09, "asymmetry": 0.08, "isotope": "115In", "quadrupole_coupling_size_MHz": 57.6, "highest_NQR_line_MHz": 9.6}, "In2": {"Vzz_1e21_V_per_m2": -4.56, "asymmetry": 0.84, "isotope": "115In", "quadrupole_coupling_size_MHz": 85.2, "highest_NQR_line_MHz": 13.4}, "Se1": {"Vzz_1e21_V_per_m2": -16.5, "asymmetry": 0.56}, "Se2": {"Vzz_1e21_V_per_m2": -15.0, "asymmetry": 0.11}, "Se3": {"Vzz_1e21_V_per_m2": -22.1, "asymmetry": 0.38}, "I": {"Vzz_1e21_V_per_m2": 51.4, "asymmetry": 0.67, "isotope": "127I", "quadrupole_coupling_size_MHz": 854, "highest_NQR_line_MHz": 239}}}, "ground_state": {"method": "r²SCAN+rVV10", "program": "dft", "energy_above_hull_meV_per_atom": 20, "magnetic_order": "none"}, "notes_on_the_results": {"notes": ["By Löwdin's projections, Cu's d orbitals hold 9.84 electrons, and dxy + dx²−y² − (dxz + dyz)/2 − dz² is −0.01, with z along the axis of Vzz. These counts move charge from anions to cations, so they compare only between sites with like neighbours, and to about 0.03 electron. A positive imbalance makes Vzz more positive, but uneven p orbitals, which aren't counted, often outweigh it.", "Where the asymmetry is near 1, Vzz's sign and axis say little."]}, "run_times": {"this_property": ["r²SCAN+rVV10 single point with electric field gradients (7 atoms, 192 k-points): 53 s on 4 vCPUs (Intel Xeon).", "r²SCAN+rVV10 single point (7 atoms, 192 k-points): 67 s on 4 vCPUs (Intel Xeon).", "Together these used 8.0 vCPU-minutes."]}}